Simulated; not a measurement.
{"formula": "Rb5AuH4", "space_group": "C2/m", "property": "Bader charges", "method": {"name": "r²SCAN+rVV10, with Bader's analysis of the density", "program": "our DFT code", "known_error": "In our tests on over 100 crystals, our DFT code's and VASP's mean charges of an element differed by 0.01 e in the median, and by about 0.3 e at most, in perchlorates, where our DFT code's match a calculation with all the electrons."}, "notes": ["A Bader charge is not an oxidation state: in a salt it's usually smaller, and in an alloy it also counts how the atoms share the space.", "Our own script averages the atoms' charges, and gives any maximum of the density on a bond between two like atoms of a non-metal or metalloid to those atoms.", "The values leave out spin–orbit coupling.", "The remaining notes are on the crystal's structure and ground state.", "The gap in r²SCAN+rVV10 is typically 20 to 30% too narrow, by our tests."], "values": {"mean_charges_e": {"Rb": 0.77, "Au": -0.79, "H": -0.77}, "mean_basin_volumes_Å3": {"Rb": 31.5, "Au": 47.2, "H": 22.1}}, "structure": {"cell": {"a": 14.436, "b": 4.307, "c": 10.807, "beta": 119.31}, "sites": [["Rb", "2a", 0, 0, 0], ["Rb", "4i", 0.2072, 0, 0.8194], ["Rb", "4i", 0.386, 0, 0.6202], ["Au", "2c", 0, 0, 0.5], ["H", "4i", 0.2007, 0, 0.2871], ["H", "4i", 0.4036, 0, 0.0961]], "relaxed_in": "r²SCAN+rVV10", "starting_structure": "a calculated one from the Alexandria database"}, "ground_state": {"method": "r²SCAN+rVV10", "program": "our DFT code", "energy_above_hull_meV_per_atom": 43, "magnetic_order": "none"}, "run_times": {"this_property": ["Our DFT code, r²SCAN+rVV10 single point with Bader charges (10 atoms, 144 k-points): 11 s on 16 vCPUs (Intel Xeon)."]}}